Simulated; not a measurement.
{"formula": "Ca2VO4Cl", "space_group": "Pbcm", "property": "electric field gradients and quadrupole couplings", "method": {"name": "r²SCAN", "program": "dft", "known_error": "In our tests on 74 crystals, 83 quadrupole couplings of various elements lay typically 10% from the measured ones, and within 25% four times in five, though small ones can be far off."}, "notes": ["The gradients are for atoms at rest. Vzz is the tensor's principal value of largest size. A coupling is the size of eQVzz/h, for the isotope's tabulated quadrupole moment Q (Stone, IAEA, INDC(NDS)-0833, 2021). A site's number counts its element's sites in the structure's order.", "The remaining notes are on the crystal's structure and ground state.", "In our tests on thirteen oxides of pentavalent V, the gap in r²SCAN was from 13% narrower than the measured one to 30% wider, and more often wider."], "caution": "Some of these results are doubtful; see the notes after them.", "values": {"sites": {"Ca1": {"Vzz_1e21_V_per_m2": 3.42, "asymmetry": 0.95, "isotope": "43Ca", "quadrupole_coupling_size_MHz": 3.38, "highest_NQR_line_MHz": 0.653}, "Ca2": {"Vzz_1e21_V_per_m2": 2.67, "asymmetry": 0.63, "isotope": "43Ca", "quadrupole_coupling_size_MHz": 2.63, "highest_NQR_line_MHz": 0.54}, "V": {"Vzz_1e21_V_per_m2": 4.13, "asymmetry": 0.02, "isotope": "51V", "quadrupole_coupling_size_MHz": 5.2, "highest_NQR_line_MHz": 1.11}, "O1": {"Vzz_1e21_V_per_m2": 1.49, "asymmetry": 0.27, "isotope": "17O", "quadrupole_coupling_size_MHz": 0.923, "highest_NQR_line_MHz": 0.273}, "O2": {"Vzz_1e21_V_per_m2": 1.28, "asymmetry": 0.35, "isotope": "17O", "quadrupole_coupling_size_MHz": 0.79, "highest_NQR_line_MHz": 0.232}, "Cl": {"Vzz_1e21_V_per_m2": -4.45, "asymmetry": 0.27, "Vzz_axis": "at 84° to its shortest bond (to Ca)", "isotope": "35Cl", "quadrupole_coupling_size_MHz": 8.8, "highest_NQR_line_MHz": 4.45}}}, "structure": {"cell": {"a": 6.291, "b": 7.13, "c": 11.036}, "sites": [["Ca", "4c", 0.1207, 0.25, 0], ["Ca", "4d", 0.3603, 0.528, 0.25], ["V", "4c", 0.6258, 0.25, 0], ["O", "8e", 0.2107, 0.5651, 0.0286], ["O", "8e", 0.464, 0.231, 0.624], ["Cl", "4d", 0.0146, 0.808, 0.25]], "relaxed_in": "r²SCAN", "starting_structure": "a measured one from the Crystallography Open Database"}, "ground_state": {"method": "r²SCAN", "program": "dft", "energy_above_hull_meV_per_atom": 0, "magnetic_order": "none"}, "notes_on_the_results": {"notes": ["By Löwdin's projections, Cl's p orbital along the axis of Vzz holds 1.90 electrons, and the two across it 1.83 each on average. These counts move charge from anions to cations, so they compare only between sites with like neighbours, and to about 0.03 electron. In our tests an imbalance of under 0.2 electron followed the gradient poorly.", "Where the asymmetry is near 1, Vzz's sign and axis say little."]}, "run_times": {"this_property": ["r²SCAN single point with electric field gradients (32 atoms, 72 k-points): 14 s on 16 vCPUs (AMD EPYC).", "r²SCAN single point (32 atoms, 72 k-points): 21 s on 16 vCPUs (AMD EPYC).", "Together these used 9.3 vCPU-minutes."]}}